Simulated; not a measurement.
{"formula": "Ti6O2N", "space_group": "P-31m", "property": "surface energy and work function", "of": {"face": "(0 0 0 1)", "terminations": ["2 O, with 3 Ti at 1.22 Å beneath it as cut", "3 Ti, with N at 1.16 Å beneath it as cut"]}, "method": {"name": "r²SCAN on a slab", "program": "dft", "known_error": "In our r²SCAN tests, work functions were 0.2 eV too low on average and up to 0.7 (37 faces of 16 crystals), and five elements' mean surface energies within 21% of measurement; compounds' are untested."}, "notes": ["The surface stress is rough: in our test on one face of a metal, it went from 0.8 to 1.9 N/m with the mesh and the thickness.", "The cut breaks 39.4 Ti–Ti (2.98 to 3.00 Å) and 26.2 Ti–O (2.11 Å) bonds per nm², for the two new faces together.", "The slab's two sides differ, so its energy and stress are their means, and any pair of numbers is in the order of the terminations.", "The slab is bare and stoichiometric. A learned potential (PET-OMat) chose its cut and starting positions, from which r²SCAN relaxed it, with its middle held. A reconstruction may have been missed, and no other thickness was tried."], "caution": "The crystal's structure or ground state is in some doubt; see the notes after the results.", "values": {"mean_surface_energy_J_per_m2": 2.18, "work_function_eV": [4.44, 4.56], "mean_tensile_surface_stress_averaged_over_directions_N_per_m": -0.2, "outer_atoms_move_out_from_slab_middle_A": [{"O": -0.33}, {"Ti": 0.0}]}, "structure": {"cell": {"a": 5.139, "c": 4.765}, "sites": [["Ti", "6k", 0.3312, 0, 0.2562], ["O", "2c", "1/3", "2/3", 0], ["N", "1b", 0, 0, 0.5]], "relaxed_in": "r²SCAN", "starting_structure": "a calculated one, made by putting other elements into a structure from the Materials Project or the Crystallography Open Database and relaxing it with the learned potential PET-OMat", "slab": {"atoms": 27, "thickness_A": 14.3, "surface_cell": {"a": 5.14, "b": 5.14, "gamma": 120.0}}}, "ground_state": {"method": "r²SCAN", "program": "dft", "energy_above_hull_meV_per_atom": 23, "magnetic_order": "none"}, "notes_on_the_results": {"notes": ["Another cut of this face gives 2.06 J/m².", "The remaining notes are on the crystal's structure and ground state.", "Another structure of this formula, one from Alexandria in space group Pnnm, lies 12 meV per atom below the crystal."]}, "run_times": {"this_property": ["The learned potential PET-OMat, first guess at the structure, which DFT may not use (9 atoms): 14 s on 4 vCPUs (AMD EPYC).", "The learned potential PET-OMat, screening and relaxations of candidate slabs, 4 runs (at most 112 atoms): from 69 s (1 face) to 4.9 min (12 faces) on 16 vCPUs (AMD EPYC), summing to 8.9 min.", "r²SCAN relaxation in a fixed cell, 4 runs (cell with vacuum, 6 steps): from 25 s (27 atoms, 64 k-points) to 99 s (36 atoms, 48 k-points) on 16 vCPUs (AMD EPYC), summing to 3.1 min.", "r²SCAN single point, 7 runs: from 8 s (9 atoms, 1,694 k-points) to 85 s (36 atoms, 88 k-points, cell with vacuum) on 16 vCPUs (AMD EPYC), summing to 3.9 min.", "Together these used 4.2 vCPU-hours.", "These runs were for 4 cuts of its faces together."]}}